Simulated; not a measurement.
{"formula": "SrTi(AsO4)2", "space_group": "C2/m", "property": "point defect", "of": {"defect": "Ti vacancy"}, "method": {"name": "r²SCAN supercell at one k-point, searched from several starting structures in PBEsol, corrected for its size, and set against HSE06's band edges", "program": "VASP 6.6.1, with our DFT code for the band edges and the permittivity, and pydefect 0.10.1 for the correction", "known_error": "This sort of defect wasn't checked systematically, but donors' levels deeper than 0.1 eV were 0.4 eV from measured ones on average, and anion vacancies' 0.6 eV; formation energies were 0.5 eV off for Schottky and Frenkel pairs, nearly all in halides, and a like calculation of neutral oxygen vacancies was 0.8 eV off."}, "notes": ["The remaining notes are on the crystal's structure and ground state.", "The gap in r²SCAN is typically 20 to 30% too narrow, by our tests."], "caution": "Some of these results are doubtful; see the notes after them.", "values": {"stable_charges": null, "transition_levels": null, "formation_energy_with_fermi_level_at_valence_band_top_eV": null, "formation_energy_with_fermi_level_in_mid_gap_eV": null}, "structure": {"cell": {"a": 8.223, "b": 5.46, "c": 7.42, "beta": 93.28}, "sites": [["Sr", "2a", 0, 0, 0], ["Ti", "2c", 0, 0, 0.5], ["As", "4i", 0.3685, 0, 0.7166], ["O", "4i", 0.2293, 0, 0.5412], ["O", "4i", 0.3012, 0, 0.9222], ["O", "8j", 0.0136, 0.2463, 0.3058]], "relaxed_in": "r²SCAN", "starting_structure": "a calculated one, made by putting other elements into a structure from the Materials Project or the Crystallography Open Database and relaxing it with the learned potential PET-OMat"}, "ground_state": {"method": "r²SCAN", "program": "our DFT code", "energy_above_hull_meV_per_atom": 14, "magnetic_order": "none"}, "notes_on_the_results": {"notes": ["By its imaginary polar vibration the perfect crystal would distort at 0 K, and these numbers are for the undistorted form.", "Charges from +2 to −4 were calculated, in a supercell of 96 atoms whose images lie 10.9 Å apart. There, at one mean-value k-point, away from Γ, VASP relaxed 57 defect structures with PBEsol, and then, with r²SCAN, the best at each charge that the defect held. A relaxation stops, often at its first step in the second functional, once it is predicted to gain under 4 meV more in the first or 8 meV in the second, and that gain is counted. One that runs out of steps may have up to 50 meV left. The size correction (after Kumagai and Oba) uses a static permittivity taken as 9 to 150 by axis. In our DFT code's perturbation theory with r²SCAN a polar vibration is imaginary, at 32i cm⁻¹, so the crystal has no static permittivity of its own, and that vibration is taken as real and very soft.", "The band edges are HSE06's, by our DFT code, 4.2 eV apart. Aligned by the mean electrostatic potential, HSE06's valence-band top lies 0.79 eV below r²SCAN's, and its conduction-band bottom 0.54 eV above r²SCAN's, whose gap is 2.83 eV with the supercell's settings. Unless it is said below, a deep level stays put while those edges move, so its depth changes by that edge's shift.", "The defect's levels aren't settled, since at a charge of +2, 0 and −2 the whole cell rearranged. Started from the same rearrangement, the perfect supercell falls by 0.33 eV in PBEsol, so at the search's rough settings the crystal itself isn't stable.", "The study goes on without counting those runs of the defect, so none of the numbers below is settled. Started from the distortion around one of the defect's states, the perfect supercell falls by 0.61 eV in PBEsol, and each state's energy may hold a gain of that kind. As the Fermi level rises through the gap, the defect's charge goes from 0 to −3, then −4. (0/−3) isn't settled: it comes out 1.56 eV above the valence-band top and 2.59 eV below the conduction-band bottom, but would move towards the trapped hole's level by as much as that one is too deep, divided by its change of charge. The crossing (0/−4) doesn't depend on that, and lies 1.71 eV above the valence-band top. (−3/−4) lies 2.16 eV above the valence-band top and 2.00 eV below the conduction-band bottom: its hole traps itself on a single O (one with 1 As neighbour). That comes from the closed shell's own orbital, counted from the band edge, which avoids the self-interaction that spreads such a carrier. This level moves with that edge, so HSE06's shift is no part of its depth.", "At a charge of −4, its 6 nearest O (at first 1.89 to 1.98 Å away) move by up to 0.4 Å outwards and 0.1 Å inwards. At a charge of 0, its 6 nearest O (at first 1.89 to 1.98 Å away) move by up to 0.6 Å outwards and 0.4 Å inwards, and 4 atoms have between them formed 2 O–O bonds of 1.49 Å. At a charge of −3 the defect has the trapped hole. 81% of its orbital is on one O. The O's bond to As, of 1.62 Å, lengthens by 0.09 Å.", "Formation energy, not settled: 6.51 eV with the Fermi level in mid-gap (8.06 eV at the valence-band top and −1.72 eV at the conduction-band bottom), under the conditions of growth that favour the defect most, with a chemical potential, counted from the element at 0 K, of −7.78 eV for Ti, in equilibrium with O₂ gas at 1000 K and 1 bar and solid TiO₂ from the Materials Project. Under the conditions that favour it least, it costs 1.01 eV more. Where the energy is below zero, the defect would form until it had moved the Fermi level. These energies put the crystal 14 meV per atom above its competing phases of other formulas, which is within the functional's error, so it is taken as level with them, which narrows the chemical potentials' range or fixes them.", "At a charge of −3 the defect can capture an electron from the conduction-band bottom, which frees 2.00 eV. Its luminescence isn't settled, since its levels aren't, so these numbers are only for information. The atoms then move, by 2.9 amu^½ Å in mass-weighted distance, and give 1.13 eV to phonons, so the emission peaks at 0.87 eV. Of that relaxation, 0.48 eV is the correction for the cell's size, mostly for the ions' polarisation beyond it. The motion and its forces are only those within the cell. By the forces that set off that motion, the phonons' mean energy is 78 meV, and so the Huang–Rhys factor is 15. That makes the band 0.70 eV wide at half its height in the cold, and 0.73 eV at 300 K. The two states' parabolas cross 0.17 eV up, which is the classical barrier to capture without light. Any error in HSE06's gap passes into these energies.", "At a charge of +2, 0, −1 and −2 at least one starting structure didn't settle, or rearranged the whole cell, and is left out. At a charge of −2 or above, the vacancy's holes can bond the anions around it in many ways. So further starting structures brought those anions together, or moved one towards the empty site. The most promising new structures, if any, were also relaxed in r²SCAN, and count where it finds them clearly lower. A still lower one isn't ruled out. At a charge of +1, r²SCAN's own state would be stable. It is left out, since this method can't put a further hole's energy on the same footing as the trapped first one's, so the defect may well turn positive.", "These further numbers aren't settled. States at a charge of +2, 0 and −2 aren't counted, since the whole cell rearranged. If they are counted, then by r²SCAN's own states, at +2, +1, 0, −1, −2, −3 and −4, without the trapped one, (+2/−2) lies 1.51 eV above the valence-band top, (−2/−4) lies 1.97 eV below the conduction-band bottom and the uncounted state at a charge of 0 misses being stable by 0.16 eV. A rearranged cell's energy may include the 0.33 eV that the perfect supercell gains too. The formation energy in mid-gap is then 6.37 eV, under the conditions of growth that favour the defect most."]}, "run_times": {"this_property": ["Our DFT code, r²SCAN single point (12 atoms, 63 k-points): 7 s on 4 vCPUs (AMD EPYC).", "Our DFT code, HSE06 single point with band energies (12 atoms, 63 k-points, bands at 4 k-points): 78 s on 16 vCPUs (AMD EPYC).", "Our DFT code, r²SCAN single point with band energies (12 atoms, 147 k-points, bands at 4 k-points): 10 s on 4 vCPUs (AMD EPYC).", "Our DFT code, r²SCAN DFPT Γ-point phonons, permittivity and Born charges with their ground state (12 atoms, 96 k-points, further k-points of its own for the field's response): 32 s on 16 vCPUs (AMD EPYC).", "pydefect, finite-size charge corrections, 60 runs: 2 to 7 s each on 4 vCPUs, summing to 3.9 min.", "Its runs, timed or not, include those on the perfect crystal, and any on an element, but not those behind its hull of competing phases."]}}